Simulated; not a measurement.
{"material": "I4₁/amd Sn(101) on Cmcm TiSi₂(021)", "family": "joints between two conductors", "design": {"substrate": "TiSi2 Cmcm", "film": "Sn", "fit": 1}, "method": "One abrupt interface between two stoichiometric slabs in vacuum, at 0 K, with the film strained to the substrate. Indices are on the axes of each space group's standard setting. Each crystal was relaxed beforehand in r²SCAN+rVV10 in VASP. The learned potential PET-MAD ranked its faces and endings, and with D3 chose the arrangement, and but for magnetic metals and some other magnets set the film's thinning and inner displacements and each slab's far face, which DFT holds as they are. r²SCAN+rVV10 in our DFT code (PAW, 480 eV, dipole correction) relaxed up to 6 Å on each side of the interface, and the same atoms of each slab alone, for up to three pairs of endings. The values are those of the pair with the highest work of separation less the cost of its two cuts, which is the potential's less what the bare slabs gain in DFT.", "check_against_measurements": {"summary": "The works were compared with published values for 30 pairs. The 6 pairs of solid elements, whose values rest on estimated surface energies, were 0.27 J/m² off (root mean square), but the 24 of a metal on a carbide, nitride or boride, mostly measured as liquid drops and then raised by 28% (the median by which the solid metals' calculated surface energies exceed their liquids' measured surface tensions), were 1.3 J/m² too high on average, and their differences hardly beat predicting none (1.15 against 1.26 J/m²). The work functions of 41 faces, nearly all of elements, were 0.31 eV off, and 0.11 eV too low on average. Works between other compounds, and the distance, are unchecked. About a fifth of the library was added after this comparison: most of its magnets, ordered alloys and semimetals, every crystal of over 24 atoms, and those with Pr, Nd or a noble gas.", "properties": {"work of separation": {"bar": "missed, with an error in a change of 1.18 J/m², against a bar of 0.45 and 1.44 for predicting no change", "least_change_taken_as_resolved": "1.45 J/m²"}, "contact potential": {"bar": "missed, with an error in a change of 0.41 eV, against a bar of 0.30 and 0.82 for predicting no change", "least_change_taken_as_resolved": "0.45 eV"}}}, "warnings": ["Nothing tests how far the two crystals would react in time, or whether this interface could be grown. Other faces, endings or oxygen contents can give very different values."], "caution": "Some of these results are doubtful; see the notes after them.", "substrate": {"formula": "TiSi2", "space_group": "Cmcm", "lattice_lengths_A": [3.522, 13.501, 3.563], "face": "(021)", "cells_in_the_ending": 1, "outer_planes_before_relaxing": "Si, Si at 0.4 Å, Ti₂ at 1.2 Å, Si at 1.9 Å", "on_the_relaxed_bare_face": "each element's outermost atom lies at a depth of 0.0 Å for Si and 1.0 Å for Ti", "bare_work_function_eV": 4.9}, "film": {"formula": "Sn", "space_group": "I4_1/amd", "lattice_lengths_A": [5.836, 5.836, 3.185], "face": "(101)", "cells_in_the_ending": 1, "outer_planes_before_relaxing": "Sn, Sn at 0.7 Å, Sn at 2.8 Å", "note": "The lattice lengths are the unstrained crystal's, and the bare levels the strained film's.", "bare_work_function_eV": 4.32}, "fit": "7 cells of Sn(101) on 5 of TiSi₂(021), with [13-1] along [31-2], in 134.4 Å² and 190 atoms; the film is strained by −0.1% and −0.9% in the plane and +0.6% along its normal", "values": {"work_of_separation_J_per_m2": 1.48, "shortest_distance_across_A": 2.61, "contact_potential_eV": -0.58}, "standard_errors": {}, "definitions": {"work_of_separation_J_per_m2": "The energy to part the interface into two relaxed slabs, with the film still strained.", "shortest_distance_across_A": "The shortest distance between an atom of the substrate and one of the film.", "contact_potential_eV": "The film's work function less the substrate's, on the bare faces that join."}, "search": ["the learned potential PET-MAD, with D3's dispersion, relaxed 32 placings, and has a work of separation of 1.59 J/m² for this one", "TiSi₂ ends, before relaxing and in one cell of its face, in Si, Si at 0.4 Å, Ti₂ at 1.2 Å, Si at 1.9 Å", "Sn ends, before relaxing and in one cell of its face, in Sn, Sn at 0.7 Å, Sn at 2.8 Å"], "other_endings": [], "bonding": "shortest distance across 2.61 Å (Sn–Si, the film's atom first); contacts within 1.17 times their covalent radii and 0.7 Å of both atoms' shortest: Sn–Si 9.7 per nm² at 2.61–2.90 Å, Sn–Ti 6.7 per nm² at 2.92–3.28 Å", "structure": {"cell_A": [[5.284, 7.633, 0.0], [-12.328, 7.633, 0.0], [0.0, 0.0, 38.4]], "symbols": "Si Si Ti Ti Si Si Si Si Ti Ti Si Si Si Si Ti Ti Si Si Si Si Ti Ti Si Si Si Si Ti Ti Si Si Si Si Ti Ti Si Si Si Si Ti Ti Si Si Si Si Ti Ti Si Si Si Si Ti Ti Si Si Si Si Ti Ti Si Si Si Si Ti Ti Si Si Si Si Ti Ti Si Si Si Si Ti Ti Si Si Si Si Ti Ti Si Si Si Si Ti Ti Si Si Si Si Ti Ti Si Si Si Si Ti Ti Si Si Si Si Ti Ti Si Si Si Si Ti Ti Si Si Si Si Ti Ti Si Si Sn Sn Sn Sn Sn Sn Sn Sn Sn Sn Sn Sn Sn Sn Sn Sn Sn Sn Sn Sn Sn Sn Sn Sn Sn Sn Sn Sn Sn Sn Sn Sn Sn Sn Sn Sn Sn Sn Sn Sn Sn Sn Sn Sn Sn Sn Sn Sn Sn Sn Sn Sn Sn Sn Sn Sn Sn Sn Sn Sn Sn Sn Sn Sn Sn Sn Sn Sn Sn Sn", "substrate_atoms": 120, "positions_from_the_learned_potential_A": [[-5.29, 10.29, 6.54], [-5.28, 13.79, 6.9], [-7.05, 8.67, 7.59], [-7.05, 11.91, 7.82], [-7.04, 14.5, 8.42], [-5.28, 10.08, 8.85], [-5.29, 12.31, 9.64], [-7.04, 7.74, 10.05], [-7.05, 10.3, 10.72], [-7.05, 13.61, 10.98], [-5.28, 8.54, 11.6], [-5.28, 11.66, 11.97], [-5.28, 13.88, 12.81], [-7.03, 9.37, 13.17], [-7.04, 11.93, 13.81], [-7.04, 15.23, 14.07], [-5.27, 10.16, 14.75], [-5.28, 13.26, 15.12], [-7.03, 7.85, 15.95], [-7.03, 11.01, 16.31], [-7.03, 13.63, 16.91], [-5.29, 9.22, 17.19], [-5.32, 11.83, 17.83], [-10.53, 7.55, 18.27], [-1.76, 10.29, 6.54], [-7.04, 6.15, 6.9], [-3.52, 8.67, 7.59], [-3.52, 11.91, 7.82], [-8.81, 6.87, 8.42], [-1.76, 10.08, 8.85], [-7.05, 4.68, 9.64], [-3.52, 7.74, 10.05], [-3.52, 10.3, 10.72], [-8.81, 5.97, 10.98], [-1.76, 8.54, 11.6], [-1.76, 11.66, 11.97], [-7.04, 6.25, 12.81], [-3.52, 9.37, 13.17], [-3.52, 11.93, 13.82], [-8.8, 7.6, 14.08], [-1.77, 10.16, 14.75], [-7.05, 5.63, 15.12], [-3.53, 7.88, 15.93], [-3.53, 11.0, 16.39], [-8.8, 5.99, 16.94], [-1.76, 9.21, 17.17], [-1.75, 11.84, 17.83], [-7.11, 7.63, 18.3], [-3.52, 2.65, 6.54], [-3.52, 6.15, 6.9], [-0.0, 8.67, 7.59], [-5.28, 4.28, 7.82], [-5.28, 6.87, 8.42], [-3.52, 2.44, 8.85], [-3.52, 4.68, 9.64], [0.0, 7.74, 10.05], [-0.0, 10.3, 10.72], [-5.28, 5.97, 10.98], [1.76, 8.54, 11.6], [-3.52, 4.03, 11.97], [-3.52, 6.25, 12.81], [-0.01, 9.37, 13.17], [-5.29, 4.29, 13.81], [-5.28, 7.59, 14.08], [-3.53, 2.54, 14.71], [-3.54, 5.64, 15.11], [-0.02, 7.88, 15.89], [-5.3, 3.35, 16.33], [-5.29, 5.94, 16.94], [1.74, 9.2, 17.11], [-3.48, 4.11, 17.77], [-3.51, 7.35, 18.22], [-8.81, 10.29, 6.54], [3.52, 6.15, 6.9], [-10.57, 8.67, 7.59], [1.76, 4.28, 7.82], [1.76, 6.87, 8.42], [-8.81, 10.08, 8.85], [-8.81, 12.31, 9.64], [-10.57, 7.74, 10.05], [1.76, 2.67, 10.72], [1.76, 5.97, 10.98], [-8.81, 8.54, 11.6], [-8.81, 11.66, 11.97], [3.52, 6.25, 12.81], [-10.56, 9.37, 13.16], [1.77, 4.3, 13.8], [1.77, 7.6, 14.08], [-8.8, 10.17, 14.71], [3.52, 5.63, 15.12], [-10.56, 7.85, 15.93], [1.78, 3.37, 16.31], [1.76, 5.97, 16.94], [-8.8, 9.24, 17.11], [-8.79, 11.83, 17.77], [3.41, 7.69, 18.3], [-0.0, 2.65, 6.54], [-0.0, 6.15, 6.9], [3.52, 8.67, 7.59], [-1.76, 4.28, 7.82], [-1.76, 6.87, 8.42], [-0.0, 2.44, 8.85], [-0.0, 4.68, 9.64], [3.52, 7.74, 10.05], [-1.76, 2.67, 10.72], [-1.76, 5.97, 10.98], [-0.0, 0.9, 11.6], [-0.0, 4.03, 11.97], [0.0, 6.25, 12.81], [-1.76, 1.73, 13.17], [-1.76, 4.3, 13.8], [-1.77, 7.59, 14.07], [0.01, 2.53, 14.71], [0.01, 5.63, 15.11], [3.54, 7.85, 15.95], [-1.74, 3.33, 16.27], [-1.75, 5.93, 16.9], [0.03, 1.6, 17.15], [0.0, 4.2, 17.75], [-0.02, 7.43, 18.19], [-6.54, 7.51, 31.86], [-8.67, 10.58, 31.18], [-7.36, 8.69, 29.16], [-9.46, 11.73, 28.44], [-8.22, 9.92, 26.33], [-6.55, 7.5, 25.62], [-9.26, 11.3, 23.27], [-7.52, 8.92, 23.14], [1.91, 5.2, 19.91], [-8.6, 10.18, 19.96], [-1.76, 10.78, 31.86], [-9.17, 6.22, 31.18], [-2.58, 11.96, 29.16], [-9.97, 7.37, 28.44], [-8.72, 5.55, 26.33], [-1.77, 10.78, 25.62], [-9.59, 6.76, 23.59], [-2.61, 12.04, 22.85], [-10.5, 8.04, 21.02], [-8.88, 5.64, 19.84], [-2.26, 6.42, 31.86], [-4.39, 9.49, 31.18], [-3.09, 7.6, 29.16], [-5.19, 10.64, 28.44], [-3.94, 8.82, 26.33], [-2.27, 6.41, 25.62], [-4.78, 10.09, 23.54], [-3.12, 7.69, 22.75], [-5.83, 11.19, 20.47], [-4.0, 8.95, 20.19], [-2.76, 2.05, 31.86], [-4.89, 5.13, 31.18], [-3.59, 3.23, 29.16], [-5.69, 6.28, 28.44], [-4.45, 4.46, 26.33], [-2.78, 2.05, 25.62], [-5.28, 5.72, 23.49], [-3.69, 3.29, 22.85], [-6.53, 7.27, 20.96], [-4.79, 5.19, 19.89], [2.02, 5.33, 31.86], [-0.11, 8.4, 31.18], [1.19, 6.51, 29.16], [-0.91, 9.55, 28.44], [0.33, 7.73, 26.33], [2.0, 5.32, 25.62], [-0.51, 8.91, 23.66], [1.29, 6.45, 22.65], [-1.66, 10.72, 20.28], [-0.02, 8.34, 20.64], [-10.81, 8.6, 31.86], [-0.61, 4.04, 31.18], [0.69, 2.14, 29.16], [-1.41, 5.19, 28.44], [-0.17, 3.37, 26.33], [-10.83, 8.6, 25.62], [-1.21, 4.89, 23.22], [0.39, 2.38, 22.99], [-1.72, 5.56, 19.95], [-0.02, 2.74, 19.99], [-6.03, 11.87, 31.86], [4.17, 7.31, 31.18], [-6.86, 13.05, 29.16], [3.37, 8.46, 28.44], [-7.72, 14.28, 26.33], [-6.05, 11.87, 25.62], [3.73, 7.87, 23.56], [-6.94, 13.13, 22.86], [-2.93, 2.37, 19.94], [-7.42, 13.84, 19.85]], "relaxed_positions_A": [[-5.29, 10.29, 6.54], [-5.28, 13.79, 6.9], [-7.05, 8.67, 7.59], [-7.05, 11.91, 7.82], [-7.04, 14.5, 8.42], [-5.28, 10.08, 8.85], [-5.29, 12.31, 9.64], [-7.04, 7.74, 10.05], [-7.05, 10.3, 10.72], [-7.05, 13.61, 10.98], [-5.28, 8.54, 11.6], [-5.28, 11.66, 11.97], [-5.28, 13.88, 12.81], [-7.04, 9.38, 13.2], [-7.04, 11.96, 13.83], [-7.05, 15.24, 14.1], [-5.28, 10.19, 14.78], [-5.28, 13.3, 15.14], [-7.04, 7.86, 15.99], [-7.03, 11.05, 16.38], [-7.04, 13.68, 16.97], [-5.3, 9.24, 17.22], [-5.31, 11.85, 17.91], [-10.56, 7.58, 18.31], [-1.76, 10.29, 6.54], [-7.04, 6.15, 6.9], [-3.52, 8.67, 7.59], [-3.52, 11.91, 7.82], [-8.81, 6.87, 8.42], [-1.76, 10.08, 8.85], [-7.05, 4.68, 9.64], [-3.52, 7.74, 10.05], [-3.52, 10.3, 10.72], [-8.81, 5.97, 10.98], [-1.76, 8.54, 11.6], [-1.76, 11.66, 11.97], [-7.04, 6.25, 12.81], [-3.53, 9.38, 13.2], [-3.53, 11.95, 13.84], [-8.8, 7.6, 14.11], [-1.77, 10.19, 14.78], [-7.06, 5.67, 15.13], [-3.53, 7.89, 15.99], [-3.54, 11.04, 16.45], [-8.82, 6.03, 17.0], [-1.77, 9.24, 17.22], [-1.76, 11.86, 17.89], [-7.07, 7.6, 18.34], [-3.52, 2.65, 6.54], [-3.52, 6.15, 6.9], [-0.0, 8.67, 7.59], [-5.28, 4.28, 7.82], [-5.28, 6.87, 8.42], [-3.52, 2.44, 8.85], [-3.52, 4.68, 9.64], [0.0, 7.74, 10.05], [-0.0, 10.3, 10.72], [-5.28, 5.97, 10.98], [1.76, 8.54, 11.6], [-3.52, 4.03, 11.97], [-3.52, 6.25, 12.81], [-0.01, 9.38, 13.2], [-5.29, 4.32, 13.83], [-5.29, 7.6, 14.11], [-3.53, 2.56, 14.75], [-3.54, 5.67, 15.12], [-0.01, 7.89, 15.95], [-5.3, 3.38, 16.4], [-5.3, 5.99, 16.97], [1.74, 9.24, 17.17], [-3.47, 4.17, 17.81], [-3.53, 7.34, 18.3], [-8.81, 10.29, 6.54], [3.52, 6.15, 6.9], [-10.57, 8.67, 7.59], [1.76, 4.28, 7.82], [1.76, 6.87, 8.42], [-8.81, 10.08, 8.85], [-8.81, 12.31, 9.64], [-10.57, 7.74, 10.05], [1.76, 2.67, 10.72], [1.76, 5.97, 10.98], [-8.81, 8.54, 11.6], [-8.81, 11.66, 11.97], [3.52, 6.25, 12.81], [-10.56, 9.37, 13.19], [1.77, 4.33, 13.82], [1.76, 7.6, 14.11], [-8.8, 10.19, 14.75], [3.52, 5.67, 15.14], [-10.57, 7.87, 15.97], [1.78, 3.41, 16.38], [1.76, 6.03, 16.99], [-8.8, 9.26, 17.18], [-8.78, 11.88, 17.82], [3.41, 7.65, 18.33], [-0.0, 2.65, 6.54], [-0.0, 6.15, 6.9], [3.52, 8.67, 7.59], [-1.76, 4.28, 7.82], [-1.76, 6.87, 8.42], [-0.0, 2.44, 8.85], [-0.0, 4.68, 9.64], [3.52, 7.74, 10.05], [-1.76, 2.67, 10.72], [-1.76, 5.97, 10.98], [0.0, 0.9, 11.6], [0.0, 4.03, 11.97], [0.0, 6.25, 12.81], [-1.76, 1.74, 13.19], [-1.76, 4.32, 13.82], [-1.77, 7.6, 14.11], [0.02, 2.55, 14.75], [0.01, 5.67, 15.12], [3.54, 7.88, 15.99], [-1.74, 3.38, 16.33], [-1.76, 5.99, 16.93], [0.01, 1.64, 17.19], [-0.0, 4.26, 17.8], [-0.03, 7.48, 18.26], [-6.58, 7.64, 31.95], [-8.71, 10.72, 31.27], [-7.41, 8.82, 29.24], [-9.51, 11.86, 28.52], [-8.26, 10.05, 26.42], [-6.59, 7.64, 25.7], [-9.22, 11.3, 23.53], [-7.48, 8.97, 23.21], [1.9, 5.24, 19.98], [-8.59, 10.33, 20.04], [-1.8, 10.91, 31.95], [-9.21, 6.35, 31.27], [-2.63, 12.09, 29.24], [-10.01, 7.5, 28.52], [-8.77, 5.69, 26.42], [-1.81, 10.91, 25.7], [-9.59, 6.78, 23.68], [-2.62, 12.05, 22.93], [-10.37, 8.14, 21.13], [-8.85, 5.69, 19.89], [-2.3, 6.55, 31.95], [-4.43, 9.63, 31.27], [-3.13, 7.73, 29.24], [-5.23, 10.77, 28.52], [-3.99, 8.96, 26.42], [-2.32, 6.55, 25.7], [-4.78, 10.15, 23.67], [-3.13, 7.78, 22.84], [-5.82, 11.3, 20.58], [-4.01, 9.02, 20.23], [-2.81, 2.19, 31.95], [-4.93, 5.26, 31.27], [-3.63, 3.37, 29.24], [-5.73, 6.41, 28.52], [-4.49, 4.6, 26.42], [-2.82, 2.19, 25.7], [-5.28, 5.79, 23.56], [-3.66, 3.38, 22.9], [-6.51, 7.35, 21.03], [-4.87, 5.22, 19.89], [1.97, 5.46, 31.95], [-0.15, 8.54, 31.27], [1.15, 6.64, 29.24], [-0.95, 9.68, 28.52], [0.29, 7.87, 26.42], [1.96, 5.46, 25.7], [-0.49, 8.99, 23.74], [1.29, 6.44, 22.78], [-1.66, 10.75, 20.38], [-0.02, 8.35, 20.77], [-10.86, 8.73, 31.95], [-0.66, 4.17, 31.27], [0.64, 2.28, 29.24], [-1.46, 5.32, 28.52], [-0.21, 3.51, 26.42], [-10.87, 8.73, 25.7], [-1.1, 4.77, 23.63], [0.46, 2.35, 23.02], [-1.75, 5.64, 19.93], [-0.02, 2.81, 20.05], [-6.08, 12.0, 31.95], [4.12, 7.44, 31.27], [-6.9, 13.18, 29.24], [3.32, 8.59, 28.52], [-7.76, 14.41, 26.42], [-6.09, 12.0, 25.7], [3.73, 7.93, 23.66], [-6.97, 13.17, 22.97], [-2.94, 2.44, 20.0], [-7.32, 13.97, 19.96]], "largest_force_eV_per_A": 0.046}, "notes_on_the_results": {"warnings": ["The joined cell has rearranged, moving an atom of Sn in Sn by 1.2 Å, and another search could end elsewhere."]}, "run_times": ["structure search with the learned potential PET-MAD and D3 (190 atoms): 341 s on 16 vCPUs (AMD EPYC).", "r²SCAN+rVV10 relaxation of a slab in our DFT code, 3 runs (70 to 190 atoms): 79 to 525 s each on 16 vCPUs (AMD EPYC, Intel Xeon).", "r²SCAN+rVV10 single point of a slab in our DFT code, 3 runs (70 to 190 atoms): 78 to 409 s each on 16 vCPUs (AMD EPYC, Intel Xeon)."]}